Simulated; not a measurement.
{"formula": "RbBaAs", "space_group": "Pnma", "property": "relaxed structure and formation energy", "method": {"name": "r²SCAN+rVV10", "program": "dft"}, "notes": ["A learned potential took the relaxation's first steps, and DFT finished it. No distortion of lower symmetry was looked for, except any that an order of spins or orbitals brings, so the crystal may be unstable against one.", "The hull is built from a list of measured and predicted phases of these elements, in the same method. Most of those were relaxed by a learned potential and then loosely by DFT, which in a few left the potential's cell as it was.", "The formation energy is relative to bcc Rb, bcc Ba and grey As.", "The gap in r²SCAN+rVV10 is typically 20 to 30% too narrow, by our tests."], "values": {"formation_energy_eV_per_atom": -0.996, "energy_above_hull_meV_per_atom": 0, "cohesive_energy_eV_per_atom": 3.03, "band_gap_eV": 1.43, "gap_is_direct": true, "least_direct_gap_eV": 1.43, "density_g_per_cm3": 4.32, "volume_Å3_per_atom": 38.16, "magnetic_order": "none", "dimensions_of_bonding": 3, "is_polar": false, "nearest_neighbours_Å": {"Ba–As": 3.25, "Rb–As": 3.55}, "neighbours": {"Rb": "5 As (1 at 3.55, 2 at 3.86 and 2 at 3.93 Å) and 2 Ba at 3.83 Å [1 more As at 4.40 Å]", "Ba": "4 As (1 at 3.25, 1 at 3.27 and 2 at 3.28 Å) [BaAs₄, with angles of 99, 109, 114 and 117°]", "As": "4 Ba (1 at 3.25, 1 at 3.27 and 2 at 3.28 Å) and 5 Rb (1 at 3.55, 2 at 3.86 and 2 at 3.93 Å)"}, "lowest_mixture_of_other_formulas": [{"formula": "Ba3As2", "space_group": "I-42d", "share_of_atoms": 0.556, "formation_energy_eV_per_atom": -1.353, "structure_is_by_analogy": true}, {"formula": "Rb3As", "space_group": "P6_3cm", "share_of_atoms": 0.444, "formation_energy_eV_per_atom": -0.42, "structure_is_by_analogy": true}], "energy_above_that_mixture_meV_per_atom": -57}, "structure": {"cell": {"a": 8.711, "b": 5.491, "c": 9.574}, "sites": [["Rb", "4c", 0.0101, 0.25, 0.1807], ["Ba", "4c", 0.1608, 0.25, 0.5881], ["As", "4c", 0.2851, 0.25, 0.9076]], "relaxed_in": "r²SCAN+rVV10", "before_relaxation": {"source": "a calculated one from the Open Quantum Materials Database", "space_group": "Pnma", "cell": {"a": 9.113, "b": 5.536, "c": 9.599}, "sites": [["Rb", "4c", 0.0184, 0.25, 0.1724], ["Ba", "4c", 0.1544, 0.25, 0.5866], ["As", "4c", 0.2914, 0.25, 0.9033]]}}, "notes_on_the_results": {"notes": ["Through its 4 As, Ba shares edges with 2 Ba, and corners with 8 Ba (Ba–As–Ba 110 to 123°). That count leaves out Rb.", "Learned potentials relaxed some other structures of this formula and put them higher, and DFT didn't calculate them. The nearest is in space group P4/nmm, and is estimated to lie about 70 meV per atom higher.", "The relaxed crystal is itself among the listed phases, one from OQMD.", "No moments survive from a start with parallel spins.", "The band gap is direct, at Γ."], "on_the_method": {"known_error": "On compounds with a large volume per atom in our tests, it missed measured formation enthalpies by 0.06 eV per atom and volumes by 1.7% on average. Its competing phases and elements may have used any of our builds. Put on one zero, their energies agreed within 0.13 meV per atom in nine of ten, but about one magnetic run in fifty ended in another state."}}, "run_times": {"relaxation_and_ground_state": ["The learned potential PET-MAD, first guess at the structure, which DFT may not use (12 atoms): 11 s on 4 vCPUs (AMD EPYC).", "r²SCAN+rVV10 single point (12 atoms, 24 k-points, spin-polarised): 15 s on 4 vCPUs (Intel Xeon).", "r²SCAN+rVV10 relaxation, 2 runs (12 atoms): 13 s (24 k-points, 7 steps) and 26 s (90 k-points, 2 steps) on 16 vCPUs (Intel Xeon).", "r²SCAN+rVV10 single point with band energies (12 atoms, 24 k-points, bands at 35 k-points): 7 s on 16 vCPUs (Intel Xeon).", "r²SCAN+rVV10 single point with band energies (12 atoms, 24 k-points, bands at 4 k-points): 10 s on 4 vCPUs (Intel Xeon).", "Together these used 15 vCPU-minutes."]}}